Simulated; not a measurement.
{"formula": "BaSr3Ir", "space_group": "Pmn2_1", "property": "one free layer's structure and bands, and the energy to peel it off the crystal", "method": {"name": "r²SCAN+rVV10", "program": "dft", "known_error": "In our tests its exfoliation energies lay within the wide scatter of measurements for three crystals and 35% under the one measurement for a fourth, and of gapless layers only graphene has been compared, whose work function it put 0.3 eV too low."}, "notes": ["The layer's values leave out spin–orbit coupling.", "The layer was relaxed with about 14 Å of vacuum between its images, keeping its symmetry, and wasn't tested for distortions or unstable vibrations. Its cell is converged to about 0.3% by its stress, with any steps made between relaxations in fixed cells.", "The space group and the ground state are the bulk crystal's, as are the sizes of the errors in the later notes, though their warnings about the method hold for the layer too."], "caution": "Some of these results are doubtful; see the notes after them.", "structure": {"free_layer": {"layer_group_in_its_standard_setting": "pm2_1n", "cell": {"a": 7.03, "b": 8.697, "gamma": 90.0}, "columns": ["element", "x", "y", "height_Å"], "atoms": [["Ba", 0.6016, 0.5, -2.47], ["Ba", 0.1016, 0.0, 2.47], ["Sr", 0.6564, 0.0, -2.28], ["Sr", 0.1306, 0.2466, -1.105], ["Sr", 0.1306, 0.7534, -1.105], ["Sr", 0.6306, 0.2534, 1.105], ["Sr", 0.6306, 0.7466, 1.105], ["Sr", 0.1564, 0.5, 2.28], ["Ir", 0.3864, 0.5, -0.11], ["Ir", 0.8864, 0.0, 0.11]], "relaxed_in": "r²SCAN+rVV10"}, "bulk_crystal": {"cell": {"a": 8.54, "b": 7.46, "c": 7.089}, "sites": [["Ba", "2a", 0, 0.1811, 0], ["Sr", "2a", 0, 0.8094, 0.4705], ["Sr", "4b", 0.25, 0.3442, 0.4821], ["Ir", "2a", 0, 0.4939, 0.2269]], "relaxed_in": "r²SCAN+rVV10", "starting_structure": "a calculated one from the Alexandria database"}}, "values": {"exfoliation_energy_meV_per_Å2": 41.6, "exfoliation_energy_meV_per_atom": 252, "layer_band_gap_eV": 0.0, "layer_states_at_fermi_level_per_eV_per_atom": 0.84, "layer_work_function_eV": 2.47, "layer_magnetic_order": "none", "layer_thickness_between_outermost_nuclei_Å": 4.94, "layer_strain_when_freed_percent": {"least": -0.8, "greatest": 1.8}, "layer_spacing_in_the_crystal_Å": 7.46, "shortest_contact_between_layers_Å": 4.34}, "ground_state": {"method": "r²SCAN+rVV10", "program": "dft", "energy_above_hull_meV_per_atom": 22, "magnetic_order": "none"}, "notes_on_the_results": {"notes": ["The shortest contact between the crystal's layers is Ba–Sr, which may be partly a chemical bond, unlike those in the van der Waals crystals of our tests.", "The remaining notes are on the crystal's structure and ground state.", "Another structure of this formula, one from OQMD in space group P2_1, lies 6 meV per atom below the crystal."]}, "run_times": {"this_property": ["r²SCAN+rVV10 single point, 11 runs (10 atoms): from 15 s (56 k-points, cell with vacuum) to 2.1 min (56 k-points, spin-polarised, cell with vacuum) on 16 vCPUs (AMD EPYC), summing to 8.5 min.", "r²SCAN+rVV10 relaxation in a fixed cell, 4 runs (10 atoms, 56 k-points, spin-polarised, cell with vacuum): from 1.8 min (4 steps) to 2.3 min (6 steps) on 16 vCPUs, summing to 8.5 min.", "r²SCAN+rVV10 single point with band energies (10 atoms, 56 k-points, bands at 66 k-points, cell with vacuum): 46 s on 16 vCPUs (Intel Xeon).", "Together these used 4.7 vCPU-hours."]}}